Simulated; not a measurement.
{"formula": "NiPdAs", "space_group": "P4/nmm", "property": "optical response and colour of a metal", "method": {"name": "r²SCAN", "program": "dft", "known_error": "In our tests on 21 metals, its reflectance near 633 nm missed the measured one by 4 percentage points in the median, but by 19 to 28 in copper, TiN and AuAl₂, and in an earlier test by 38 in VN."}, "notes": ["The spectrum is that of independent particles, without local fields or spin–orbit coupling. The free electrons' damping isn't calculated, but taken as 0.1 eV. The transitions between bands are smeared by 0.1 eV, and their lifetimes, which would smooth peaks and dips, are left out.", "A reflectance is a flat surface's at normal incidence, and the colour is that of its mirror reflection in daylight. They and ε are means over polarisations. The film is free-standing and has that mean ε, and the sunlight is AM1.5G. The sphere is far smaller than the wavelength, and a value for a range is a mean over photon energy. The dip is the lowest clear local minimum from 390 to 750 nm, and its place is only rough.", "The lowest plasmon is taken as the first energy at which ε₁ rises through zero with an ε₂ under 2, or under 5 if that zero is sharp. The strongest peak of energy loss can lie far higher. Over 8 eV ε₁ often grazes zero, so the plasmon can be many eV wide, and another zero could have counted. Its energy hasn't been tested against measurement."], "caution": "The crystal's structure or ground state is in some doubt; see the notes after the results.", "structure": {"origin_choice": 2, "cell": {"a": 3.729, "c": 6.072}, "sites": [["Ni", "2a", 0.75, 0.25, 0], ["Pd", "2c", 0.25, 0.25, 0.3559], ["As", "2c", 0.25, 0.25, 0.7598]], "relaxed_in": "r²SCAN", "starting_structure": "a calculated one from the Alexandria database"}, "values": {"unscreened_plasma_energy_of_free_electrons_eV": 4.68, "least_unscreened_plasma_energy_over_polarisations_eV": 4.45, "polarisation_of_plasmon_and_onset": "none, as they are those of the mean ε", "lowest_plasmon_eV": 17.2, "interband_onset_eV": null, "reflectance_percent": {"450 nm": 44, "550 nm": 49, "633 nm": 47, "650 nm": 47}, "permittivity_at_633_nm": {"ε1": 2.3, "ε2": 15}, "dip_in_reflectance": {"wavelength_nm": 720, "reflectance_percent": 45}, "interband_ε2": {"0.5 eV": 80, "0.75 eV": 29, "1 eV": 19, "1.25 eV": 16, "1.5 eV": 13, "2 eV": 14, "3 eV": 13, "5 eV": 5.7}, "colour_CIELAB": {"L*": 75, "a*": -4, "b*": 3, "C*": 5}, "sunlight_absorbed_by_an_opaque_piece_percent": 43, "daylight_through_a_10_nm_film_percent": 29, "width_of_hyperbolic_range_eV": 0.0, "absorption_of_a_small_sphere_in_water_um2_per_um3": {"400 to 700 nm": 17, "700 to 1350 nm": 8.5}, "mean_interband_ε2_from_800_to_2500_nm": 26}, "ground_state": {"method": "r²SCAN", "program": "dft", "energy_above_hull_meV_per_atom": 26, "magnetic_order": "none"}, "notes_on_the_results": {"notes": ["The free electrons' plasma energy is 4.68 eV (4.8 across c and 4.4 along c). The mean ε₁ first rises through zero at 1.70 eV, but with an ε₂ of 13 that is too damped to count as a plasmon. The lowest zero that is sharp, or has little loss, is the plasmon at 17.20 eV.", "Up to 8 eV, the mean ε₂ of the transitions between bands has local peaks of 16 at 2.2 eV and 7.1 at 5.6 eV. It is already over 1 at 0.3 eV, the lowest energy that is looked at, so no onset is given. A clear window, in which it stays under 1 just above the plasmon, is looked for only where the plasmon lies under 5 eV.", "At 633 nm, by axis, ε is 5.0 + 15i across c and −3.1 + 14i along c. Depending on the polarisation, it reflects 44% across c and 53% along c, a contrast of 8 points by the unrounded values.", "Between 0.5 and 5 eV, a small sphere of it in water absorbs with its most prominent peak at 4.76 eV, where its cross-section for each volume is 67 μm² per μm³ and ε is −0.60 + 5.6i for the polarisation that absorbs most. The sphere's plasmon needs ε₁ near −3.5 and a small ε₂.", "From 2.90 eV to 4.33 eV, ε₁ is negative for one polarisation and positive for another, and that is the widest of several such stretches. But to count as hyperbolic it has to be larger in size than ε₂ in both, and no such range is 0.05 eV wide. Within that stretch it comes nearest at 3.84 eV, where ε is −2.0 + 9.4i across c and 3.5 + 14i along c.", "The remaining notes are on the crystal's structure and ground state.", "The crystal lies 26 meV per atom above another structure of this formula, one built by analogy with a form of NiPdTe, in space group Pnma."]}, "run_times": {"this_property": ["r²SCAN single point with independent-particle optics (6 atoms, 640 k-points, 320-point k-mesh for the optics, 101 bands, k·p interpolation between the k-points): 49 s on 4 vCPUs (Intel Xeon)."]}}